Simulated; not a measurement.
{"formula": "Sc3Ir2Pt", "space_group": "P4/mmm", "property": "electric field gradients and quadrupole couplings", "method": {"name": "r²SCAN", "program": "dft", "known_error": "These runs use's own PAW data, which differ from the ground state's."}, "notes": ["The gradients are for atoms at rest. Vzz is the tensor's principal value of largest size. A coupling is the size of eQVzz/h, for the isotope's tabulated quadrupole moment Q (Stone, IAEA, INDC(NDS)-0833, 2021). A site's number counts its element's sites in the structure's order.", "Spin–orbit coupling is left out, which can move the gradients at and beside Ir and Pt. In our tests it moved some heavy elements' by next to nothing, and Bi's in Bi₂Se₃ by over half."], "caution": "Some of these results are doubtful; see the notes after them.", "values": {"sites": {"Sc1": {"Vzz_1e21_V_per_m2": -1.06, "asymmetry": 0.0, "isotope": "45Sc", "quadrupole_coupling_size_MHz": 5.65, "highest_NQR_line_MHz": 1.21}, "Sc2": {"Vzz_1e21_V_per_m2": -0.62, "asymmetry": 0.0, "isotope": "45Sc", "quadrupole_coupling_size_MHz": 3.29, "highest_NQR_line_MHz": 0.705}, "Ir": {"Vzz_1e21_V_per_m2": 9.09, "asymmetry": 0.0, "Vzz_axis": "along c", "isotope": "191Ir", "quadrupole_coupling_size_MHz": 179, "highest_NQR_line_MHz": 89.7}, "Pt": {"Vzz_1e21_V_per_m2": null}}}, "structure": {"cell": {"a": 3.176, "c": 10.081}, "sites": [["Sc", "1a", 0, 0, 0], ["Sc", "2g", 0, 0, 0.3287], ["Ir", "2h", 0.5, 0.5, 0.1659], ["Pt", "1d", 0.5, 0.5, 0.5]], "relaxed_in": "r²SCAN", "starting_structure": "a calculated one from the Alexandria database"}, "ground_state": {"method": "r²SCAN", "program": "dft", "energy_above_hull_meV_per_atom": 9, "magnetic_order": "none"}, "notes_on_the_results": {"notes": ["In 10²¹ V/m², Vzz comes out as +0.57 (asymmetry 0.00) at Pt. That isn't given as a value, since it changes much with the k-points.", "By Löwdin's projections in the DFT code, Ir's d orbitals hold 8.13 electrons, and dxy + dx²−y² − (dxz + dyz)/2 − dz² is −0.09, with z along the axis of Vzz. These counts move charge from anions to cations, so they compare only between sites with like neighbours, and to about 0.03 electron. A positive imbalance makes Vzz more positive, but uneven p orbitals, which aren't counted, often outweigh it.", "The gradient at Ir is less sure than the known error says.", "At Sc1 and Sc2, a coarser mesh of k-points may change the gradient by up to a quarter, or by 0.04 × 10²¹ V/m² where it is small."]}, "run_times": {"this_property": ["r²SCAN single point with electric field gradients (6 atoms, 3,888 k-points): 58 s on 4 vCPUs (Intel Xeon).", "r²SCAN single point with electric field gradients on a coarser k-mesh as a check (6 atoms, 1,800 k-points): 34 s on 4 vCPUs (Intel Xeon).", "r²SCAN single point (6 atoms, 864 k-points): 15 s on 4 vCPUs (AMD EPYC).", "Together these used 7.1 vCPU-minutes."]}}